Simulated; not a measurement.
{"formula": "PtAuTe3", "space_group": "P2_1/m", "property": "one free layer's structure and bands, and the energy to peel it off the crystal", "method": {"name": "r²SCAN+rVV10", "program": "dft", "known_error": "In our tests its exfoliation energies lay within the wide scatter of measurements for three crystals and 35% under the one measurement for a fourth, and of gapless layers only graphene has been compared, whose work function it put 0.3 eV too low."}, "notes": ["The layer's values leave out spin–orbit coupling.", "The layer was relaxed with about 14 Å of vacuum between its images, keeping its symmetry, and wasn't tested for distortions or unstable vibrations. Its cell is converged to about 0.3% by its stress, with any steps made between relaxations in fixed cells.", "The space group and the ground state are the bulk crystal's, as are the sizes of the errors in the later notes, though their warnings about the method hold for the layer too."], "caution": "Some of these results are doubtful; see the notes after them.", "structure": {"free_layer": {"layer_group_in_its_standard_setting": "p2_1/m11", "cell": {"a": 3.919, "b": 7.307, "gamma": 90.0}, "columns": ["element", "x", "y", "height_Å"], "atoms": [["Pt", 0.75, 0.087, -1.553], ["Pt", 0.25, 0.913, 1.553], ["Au", 0.25, 0.596, -2.593], ["Au", 0.75, 0.404, 2.593], ["Te", 0.75, 0.3688, -3.247], ["Te", 0.25, 0.9536, -3.102], ["Te", 0.75, 0.788, -0.031], ["Te", 0.25, 0.212, 0.031], ["Te", 0.75, 0.0464, 3.102], ["Te", 0.25, 0.6312, 3.247]], "relaxed_in": "r²SCAN+rVV10"}, "bulk_crystal": {"cell": {"a": 7.44, "b": 3.964, "c": 9.222, "beta": 89.24}, "sites": [["Pt", "2e", 0.093, 0.25, 0.3348], ["Au", "2e", 0.3904, 0.25, 0.7782], ["Te", "2e", 0.0377, 0.25, 0.8298], ["Te", "2e", 0.383, 0.25, 0.1641], ["Te", "2e", 0.7907, 0.25, 0.4932]], "relaxed_in": "r²SCAN+rVV10", "starting_structure": "a calculated one from the Alexandria database"}}, "values": {"exfoliation_energy_meV_per_Å2": 26.5, "exfoliation_energy_meV_per_atom": 78, "exfoliation_energy_from_a_better_stacking_meV_per_Å2": 29.6, "layer_band_gap_eV": 0.0, "layer_states_at_fermi_level_per_eV_per_atom": 0.24, "layer_work_function_eV": 5.15, "layer_magnetic_order": "none", "layer_thickness_between_outermost_nuclei_Å": 6.49, "layer_strain_when_freed_percent": {"least": -1.8, "greatest": -1.1}, "layer_spacing_in_the_crystal_Å": 9.22, "shortest_contact_between_layers_Å": 3.56}, "ground_state": {"method": "r²SCAN+rVV10", "program": "dft", "energy_above_hull_meV_per_atom": 95, "magnetic_order": "none"}, "notes_on_the_results": {"notes": ["By an estimate from runs of rigid layers, the crystal would gain 3.1 meV/Å² by sliding its layers to another stacking.", "The shortest contact between the crystal's layers is Au–Te, which may be partly a chemical bond, unlike those in the van der Waals crystals of our tests."]}, "run_times": {"this_property": ["r²SCAN+rVV10 single point, 14 runs (10 atoms): from 19 s (112 k-points, spin-polarised, cell with vacuum) to 1.7 min (896 k-points) on 16 vCPUs, summing to 14 min.", "r²SCAN+rVV10 relaxation in a fixed cell, 5 runs (10 atoms, 112 k-points, cell with vacuum): from 24 s (5 steps) to 75 s (4 steps) on 16 vCPUs, summing to 3.8 min.", "r²SCAN+rVV10 single point with band energies (10 atoms, 112 k-points, bands at 129 k-points, cell with vacuum): 38 s on 16 vCPUs (Intel Xeon).", "Together these used 4.9 vCPU-hours."]}}